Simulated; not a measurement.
{"formula": "Ba3Ge2Te6", "space_group": "I4/mmm", "property": "Bader charges", "method": {"name": "r²SCAN+rVV10, with Bader's analysis of the density", "program": "our DFT code", "known_error": "In our tests on over 100 crystals, our DFT code's and VASP's mean charges of an element differed by 0.01 e in the median, and by about 0.3 e at most, in perchlorates, where our DFT code's match a calculation with all the electrons."}, "notes": ["Sites are numbered by element in the order of the structure's list, and are given only where an element's atoms differ by 0.05 e or more.", "A Bader charge is not an oxidation state: in a salt it's usually smaller, and in an alloy it also counts how the atoms share the space.", "Our own script averages the atoms' charges, and gives any maximum of the density on a bond between two like atoms of a non-metal or metalloid to those atoms.", "Electrons between the atoms, as in an electride, count as an atom's unless the density has a maximum there.", "The values leave out spin–orbit coupling."], "structure": {"cell": {"a": 5.436, "c": 27.625}, "sites": [["Ba", "2a", 0, 0, 0], ["Ba", "4e", 0, 0, 0.1722], ["Ge", "4e", 0, 0, 0.3929], ["Te", "4e", 0, 0, 0.2985], ["Te", "8g", 0, 0.5, 0.0836]], "relaxed_in": "r²SCAN+rVV10", "starting_structure": "a calculated one from the Alexandria database"}, "values": {"mean_charges_e": {"Ba": 1.45, "Ge": 0.39, "Te": -0.85}, "charges_of_unlike_sites_e": {"Te1": -0.98, "Te2": -0.79}, "mean_basin_volumes_Å3": {"Ba": 30.2, "Ge": 20.0, "Te": 45.8}}, "ground_state": {"method": "r²SCAN+rVV10", "program": "our DFT code", "energy_above_hull_meV_per_atom": 125, "magnetic_order": "none"}, "run_times": {"this_property": ["Our DFT code, r²SCAN+rVV10 single point with Bader charges (11 atoms, 243 k-points): 15 s on 16 vCPUs (AMD EPYC)."]}}